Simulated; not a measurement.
{"formula": "Ca2Au2In", "space_group": "Immm", "property": "electric field gradients and quadrupole couplings", "method": {"name": "r²SCAN", "program": "dft", "known_error": "These runs use's own PAW data, which differ from the ground state's."}, "notes": ["The gradients are for atoms at rest. Vzz is the tensor's principal value of largest size. A coupling is the size of eQVzz/h, for the isotope's tabulated quadrupole moment Q (Stone, IAEA, INDC(NDS)-0833, 2021).", "Spin–orbit coupling is left out, which can move the gradients at and beside Au and In. In our tests it moved some heavy elements' by next to nothing, and Bi's in Bi₂Se₃ by over half."], "caution": "Some of these results are doubtful; see the notes after them.", "values": {"sites": {"Ca": {"Vzz_1e21_V_per_m2": 1.06, "asymmetry": 0.18, "isotope": "43Ca", "quadrupole_coupling_size_MHz": 1.05, "highest_NQR_line_MHz": 0.224}, "Au": {"Vzz_1e21_V_per_m2": 25.0, "asymmetry": 0.38, "Vzz_axis": "along c", "isotope": "197Au", "quadrupole_coupling_size_MHz": 331, "highest_NQR_line_MHz": 169}, "In": {"Vzz_1e21_V_per_m2": -3.35, "asymmetry": 0.83, "isotope": "115In", "quadrupole_coupling_size_MHz": 62.5, "highest_NQR_line_MHz": 9.81}}}, "structure": {"cell": {"a": 4.428, "b": 6.338, "c": 8.778}, "sites": [["Ca", "4i", 0, 0, 0.2963], ["Au", "4g", 0, 0.2818, 0], ["In", "2b", 0, 0.5, 0.5]], "relaxed_in": "r²SCAN", "starting_structure": "a calculated one from the Alexandria database"}, "ground_state": {"method": "r²SCAN", "program": "dft", "energy_above_hull_meV_per_atom": 39, "magnetic_order": "none"}, "notes_on_the_results": {"notes": ["By Löwdin's projections in the DFT code, Au's d orbitals hold 9.69 electrons, and dxy + dx²−y² − (dxz + dyz)/2 − dz² is −0.02, with z along the axis of Vzz. These counts move charge from anions to cations, so they compare only between sites with like neighbours, and to about 0.03 electron. A positive imbalance makes Vzz more positive, but uneven p orbitals, which aren't counted, often outweigh it.", "The gradient at Au is less sure than the known error says. Those of linear gold(I) were 11 to 38% too small, and those of square-planar gold(III) up to 1.9 mm/s off, most of all where the measured one is near zero.", "At Ca and In, a coarser mesh of k-points may change the gradient by up to a quarter, or by 0.04 × 10²¹ V/m² where it is small.", "Where the asymmetry is near 1, Vzz's sign and axis say little.", "The remaining notes are on the crystal's structure and ground state.", "Another structure of this formula, one from Alexandria in space group P4/mbm, lies 7 meV per atom below the crystal."]}, "run_times": {"this_property": ["r²SCAN single point with electric field gradients (5 atoms, 3,200 k-points): 1.8 min on 4 vCPUs (Intel Xeon).", "r²SCAN single point with electric field gradients on a coarser k-mesh as a check (5 atoms, 1,600 k-points): 24 s on 4 vCPUs (Intel Xeon).", "r²SCAN single point (5 atoms, 768 k-points): 15 s on 4 vCPUs (AMD EPYC).", "Together these used 9.6 vCPU-minutes."]}}